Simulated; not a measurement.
{"material": "Bi(0001) on NiSi(111) (MnP structure)", "family": "metal films on silicides and a germanide", "design": {"metal": "Bi(0001)", "substrate": "NiSi(111)"}, "interface": "Bi(0001) on NiSi(111) (MnP structure)", "metal_structure": "α-arsenic", "model": "A clean film on a clean face, at 0 K. It is strained to a common cell with at least six of its atoms to a layer, and never to a smaller one or a multiple of that, even where the two lattices match, so it usually meets the face at many different sites. The work of adhesion is the work to part them, or twice the metal's surface energy if that is less. The contact angle follows from it by the Young–Dupré equation.", "method": "r²SCAN+rVV10 with PAW at 450 eV, in the DFT code. The learned potential PET-MAD searched for the face's reconstruction and the film's placing, and DFT relaxed the lowest that it found, with the ceramic's lower half held and the film's outer layers rigid. There is no dipole correction. Each material's crystal and surface energy, and an insulator's band edges, were calculated once beforehand, and aren't among this design's timed runs.", "check_against_measurements": {"summary": "No measurement of wetting was found for these crystals, so the values are unchecked. On insulating oxides and halides, the same method's changes were 0.73 J/m² off, against 0.84 for predicting none.", "properties": {}}, "known_limit": "The work to part is the strained film's, while the metal's surface energy is the unstrained one. The contact angle, the cap on the work of adhesion and any interface energy therefore mix the two, and may be biased where the strain changes the film's area by over 5%, as it does in this cell. The size of that bias wasn't calculated.", "warnings": ["There is no spin–orbit coupling, which weakens the bonds of metallic bismuth, and lowers the conduction edge of a compound of lead or bismuth.", "To fit the cell, the film is strained by over 7% in one direction, far more than a thick film would hold. The work to part is that strained film's, while the metal's surface energy, which sets the contact angle and caps the work of adhesion, is the unstrained one."], "work_of_adhesion_J_per_m2": 0.62, "work_to_part_J_per_m2": 0.98, "work_to_part_before_sides_relax_J_per_m2": 1.09, "work_to_part_by_PET_MAD_J_per_m2": 0.62, "contact_angle_degrees": 0, "metal_surface_energy_J_per_m2": 0.31, "ceramic_surface_energy_mean_of_both_faces_J_per_m2": 2.08, "first_layer_above_highest_ceramic_atom_angstrom": 2.1, "first_layer_to_nearest_ceramic_atom": {"Bi–Ni": {"least_angstrom": 2.53, "mean_angstrom": 2.88}, "Bi–Si": {"least_angstrom": 2.94, "mean_angstrom": 3.29}}, "in_the_top_angstrom_of_a_cell_of_the_bare_face": "3 Ni and 4 Si", "area_angstrom2": 113.7, "film_principal_strains": [-0.0115, -0.0717], "angle_as_laid_between_film_shortest_in_plane_bond_and_face_shortest_repeat_degrees": 24.8, "k_mesh": [4, 2, 1], "crystals": ["NiSi is indexed in Pnma, with a = 5.106 Å, b = 3.337 Å, c = 5.549 Å, as DFT relaxed it. It started from the Crystallography Open Database's entry 2300558, which PET-MAD relaxed first.", "Bi is indexed in R-3m, with a = 4.521 Å, c = 12.034 Å, as DFT relaxed it. It started from the Crystallography Open Database's entry 9009658, which PET-MAD relaxed first."], "structure_relaxed_by_PET_MAD": {"cell_angstrom": [[4.275, 6.212, 0.0], [-14.025, 6.212, 0.0], [0.0, 0.0, 32.372]], "elements": ["Ni", "Ni", "Ni", "Si", "Si", "Si", "Ni", "Ni", "Ni", "Si", "Si", "Si", "Si", "Si", "Si", "Ni", "Ni", "Ni", "Si", "Si", "Si", "Ni", "Ni", "Ni", "Ni", "Ni", "Ni", "Si", "Si", "Si", "Ni", "Ni", "Ni", "Si", "Si", "Si", "Si", "Si", "Si", "Ni", "Ni", "Ni", "Si", "Si", "Si", "Ni", "Ni", "Ni", "Ni", "Ni", "Ni", "Si", "Si", "Si", "Ni", "Ni", "Ni", "Si", "Si", "Si", "Si", "Si", "Si", "Ni", "Ni", "Ni", "Si", "Si", "Si", "Ni", "Ni", "Ni", "Ni", "Ni", "Ni", "Si", "Si", "Si", "Ni", "Ni", "Ni", "Si", "Si", "Si", "Si", "Si", "Si", "Ni", "Ni", "Ni", "Si", "Si", "Si", "Ni", "Ni", "Ni", "Bi", "Bi", "Bi", "Bi", "Bi", "Bi", "Bi", "Bi", "Bi", "Bi", "Bi", "Bi", "Bi", "Bi", "Bi", "Bi", "Bi", "Bi", "Bi", "Bi", "Bi", "Bi", "Bi", "Bi", "Bi", "Bi", "Bi", "Bi", "Bi", "Bi", "Bi", "Bi", "Bi", "Bi", "Bi", "Bi", "Bi", "Bi", "Bi", "Bi", "Bi", "Bi"], "positions_angstrom": [[-5.387, 9.646, 5.5], [-11.487, 9.646, 5.5], [-3.562, 3.434, 5.5], [-7.55, 9.179, 5.784], [0.375, 2.966, 5.784], [-5.725, 2.966, 5.784], [-9.238, 10.755, 6.157], [-1.313, 4.543, 6.157], [-7.412, 4.543, 6.157], [-11.949, 6.2, 6.136], [0.251, 6.2, 6.136], [-5.849, 6.2, 6.136], [-9.584, 5.547, 6.048], [2.616, 5.547, 6.048], [-3.484, 5.547, 6.048], [-8.024, 7.055, 6.418], [-0.099, 0.843, 6.418], [-1.924, 7.055, 6.418], [-3.733, 8.477, 6.472], [-9.833, 8.477, 6.472], [-1.908, 2.265, 6.472], [-5.943, 8.16, 7.347], [-12.043, 8.16, 7.347], [-4.117, 1.948, 7.347], [-6.888, 10.644, 7.529], [1.037, 4.431, 7.529], [-5.063, 4.431, 7.529], [-7.3, 4.106, 8.31], [-9.125, 10.318, 8.31], [-1.2, 4.106, 8.31], [-9.026, 5.622, 8.47], [3.174, 5.622, 8.47], [-2.926, 5.622, 8.47], [-7.624, 7.382, 8.656], [0.301, 1.17, 8.656], [-1.525, 7.382, 8.656], [-5.173, 6.4, 8.691], [-11.273, 6.4, 8.691], [0.927, 6.4, 8.691], [-3.765, 8.162, 8.837], [-9.865, 8.162, 8.837], [-1.939, 1.95, 8.837], [-5.483, 9.692, 9.061], [-11.583, 9.692, 9.061], [-3.658, 3.48, 9.061], [-7.723, 9.371, 9.784], [0.202, 3.158, 9.784], [-5.898, 3.158, 9.784], [-8.701, 11.856, 10.058], [-0.776, 5.64, 10.056], [-6.874, 5.637, 10.069], [-9.115, 5.334, 10.772], [3.084, 5.344, 10.771], [-3.023, 5.329, 10.766], [-4.734, 6.849, 10.995], [-10.836, 6.858, 10.983], [1.364, 6.861, 11.002], [-3.331, 8.614, 11.144], [-9.425, 8.601, 11.138], [-1.496, 2.397, 11.15], [-6.964, 7.635, 11.192], [0.96, 1.418, 11.22], [-0.874, 7.634, 11.179], [-5.57, 9.39, 11.366], [-11.676, 9.395, 11.372], [-3.745, 3.174, 11.354], [-7.277, 10.919, 11.534], [0.641, 4.704, 11.53], [-5.472, 4.685, 11.566], [-7.728, 4.383, 12.311], [-9.52, 10.592, 12.254], [-1.611, 4.389, 12.271], [-2.543, 6.849, 12.51], [-8.641, 6.861, 12.501], [-0.728, 0.649, 12.538], [-4.752, 6.537, 13.328], [-10.862, 6.583, 13.338], [1.354, 6.548, 13.362], [-6.542, 7.995, 13.475], [-12.653, 8.015, 13.52], [-0.438, 7.988, 13.439], [-4.992, 9.554, 13.817], [-11.075, 9.591, 13.755], [-3.172, 3.346, 13.772], [-2.686, 8.794, 13.677], [-8.766, 8.81, 13.688], [-0.869, 2.633, 13.688], [-7.224, 10.506, 13.737], [0.72, 4.277, 13.722], [-5.402, 4.27, 13.792], [-13.211, 5.858, 13.975], [-0.978, 5.843, 14.0], [-7.095, 5.854, 14.038], [-9.246, 5.459, 14.426], [2.938, 5.453, 14.56], [-3.127, 5.445, 14.475], [-5.701, 7.668, 16.656], [-1.726, 9.508, 16.564], [-9.078, 10.366, 16.446], [-5.201, 11.971, 16.935], [-12.273, 12.881, 16.691], [-8.621, 14.707, 16.493], [-16.296, 11.264, 16.879], [-6.726, 9.877, 18.485], [-2.619, 11.749, 18.477], [-9.834, 12.659, 18.445], [-10.465, 8.292, 18.321], [-13.378, 15.224, 18.38], [-13.698, 10.814, 18.357], [-3.21, 7.518, 18.386], [-3.988, 9.462, 21.248], [-4.427, 5.025, 21.248], [-7.384, 12.124, 21.248], [-7.824, 7.687, 21.248], [-10.781, 14.787, 21.248], [-11.22, 10.35, 21.248], [-14.617, 13.012, 21.248], [-5.413, 7.391, 22.861], [-1.577, 9.166, 22.861], [-8.809, 10.054, 22.861], [-4.974, 11.829, 22.861], [-12.206, 12.716, 22.861], [-8.37, 14.491, 22.861], [-16.042, 10.941, 22.861], [-6.399, 9.758, 25.259], [-2.563, 11.533, 25.259], [-9.795, 12.42, 25.259], [-10.234, 7.983, 25.259], [-13.192, 15.083, 25.259], [-13.631, 10.645, 25.259], [-3.002, 7.096, 25.259], [-3.988, 9.462, 26.872], [-4.427, 5.025, 26.872], [-7.384, 12.124, 26.872], [-7.824, 7.687, 26.872], [-10.781, 14.787, 26.872], [-11.22, 10.35, 26.872], [-14.617, 13.012, 26.872]]}, "structure_relaxed_by_DFT": {"cell_angstrom": [[4.275, 6.212, 0.0], [-14.025, 6.212, 0.0], [0.0, 0.0, 32.372]], "elements": ["Ni", "Ni", "Ni", "Si", "Si", "Si", "Ni", "Ni", "Ni", "Si", "Si", "Si", "Si", "Si", "Si", "Ni", "Ni", "Ni", "Si", "Si", "Si", "Ni", "Ni", "Ni", "Ni", "Ni", "Ni", "Si", "Si", "Si", "Ni", "Ni", "Ni", "Si", "Si", "Si", "Si", "Si", "Si", "Ni", "Ni", "Ni", "Si", "Si", "Si", "Ni", "Ni", "Ni", "Ni", "Ni", "Ni", "Si", "Si", "Si", "Ni", "Ni", "Ni", "Si", "Si", "Si", "Si", "Si", "Si", "Ni", "Ni", "Ni", "Si", "Si", "Si", "Ni", "Ni", "Ni", "Ni", "Ni", "Ni", "Si", "Si", "Si", "Ni", "Ni", "Ni", "Si", "Si", "Si", "Si", "Si", "Si", "Ni", "Ni", "Ni", "Si", "Si", "Si", "Ni", "Ni", "Ni", "Bi", "Bi", "Bi", "Bi", "Bi", "Bi", "Bi", "Bi", "Bi", "Bi", "Bi", "Bi", "Bi", "Bi", "Bi", "Bi", "Bi", "Bi", "Bi", "Bi", "Bi", "Bi", "Bi", "Bi", "Bi", "Bi", "Bi", "Bi", "Bi", "Bi", "Bi", "Bi", "Bi", "Bi", "Bi", "Bi", "Bi", "Bi", "Bi", "Bi", "Bi", "Bi"], "positions_angstrom": [[-5.387, 9.646, 5.5], [-11.487, 9.646, 5.5], [-3.562, 3.434, 5.5], [-7.55, 9.179, 5.784], [0.375, 2.966, 5.784], [-5.725, 2.966, 5.784], [-9.238, 10.755, 6.157], [-1.313, 4.543, 6.157], [-7.412, 4.543, 6.157], [-11.949, 6.2, 6.136], [0.251, 6.2, 6.136], [-5.849, 6.2, 6.136], [-9.584, 5.547, 6.048], [2.616, 5.547, 6.048], [-3.484, 5.547, 6.048], [-8.024, 7.055, 6.418], [-0.099, 0.843, 6.418], [-1.924, 7.055, 6.418], [-3.733, 8.477, 6.472], [-9.833, 8.477, 6.472], [-1.908, 2.265, 6.472], [-5.943, 8.16, 7.347], [-12.043, 8.16, 7.347], [-4.117, 1.948, 7.347], [-6.888, 10.644, 7.529], [1.037, 4.431, 7.529], [-5.063, 4.431, 7.529], [-7.3, 4.106, 8.31], [-9.125, 10.318, 8.31], [-1.2, 4.106, 8.31], [-9.026, 5.622, 8.47], [3.174, 5.622, 8.47], [-2.926, 5.622, 8.47], [-7.624, 7.382, 8.656], [0.301, 1.17, 8.656], [-1.525, 7.382, 8.656], [-5.173, 6.4, 8.691], [-11.273, 6.4, 8.691], [0.927, 6.4, 8.691], [-3.765, 8.162, 8.837], [-9.865, 8.162, 8.837], [-1.939, 1.95, 8.837], [-5.483, 9.692, 9.061], [-11.583, 9.692, 9.061], [-3.658, 3.48, 9.061], [-7.723, 9.371, 9.784], [0.202, 3.158, 9.784], [-5.898, 3.158, 9.784], [-8.696, 11.842, 10.054], [-0.776, 5.625, 10.041], [-6.868, 5.621, 10.057], [-9.115, 5.316, 10.781], [3.079, 5.323, 10.783], [-3.024, 5.31, 10.772], [-4.735, 6.837, 11.015], [-10.839, 6.848, 11.014], [1.356, 6.854, 11.014], [-3.329, 8.614, 11.145], [-9.424, 8.602, 11.142], [-1.494, 2.398, 11.156], [-6.975, 7.622, 11.156], [0.951, 1.415, 11.179], [-0.889, 7.619, 11.152], [-5.567, 9.375, 11.357], [-11.675, 9.381, 11.373], [-3.75, 3.159, 11.347], [-7.286, 10.896, 11.532], [0.629, 4.686, 11.516], [-5.484, 4.664, 11.554], [-7.728, 4.369, 12.361], [-9.533, 10.572, 12.307], [-1.622, 4.375, 12.305], [-2.546, 6.831, 12.498], [-8.642, 6.848, 12.491], [-0.722, 0.634, 12.51], [-4.733, 6.49, 13.35], [-10.832, 6.524, 13.366], [1.373, 6.498, 13.36], [-6.525, 7.962, 13.389], [-12.628, 7.976, 13.447], [-0.427, 7.947, 13.377], [-5.016, 9.514, 13.806], [-11.099, 9.554, 13.773], [-3.177, 3.283, 13.748], [-2.664, 8.766, 13.671], [-8.727, 8.786, 13.696], [-0.837, 2.601, 13.709], [-7.21, 10.464, 13.697], [0.716, 4.246, 13.676], [-5.388, 4.239, 13.755], [-13.179, 5.857, 13.978], [-0.946, 5.841, 13.991], [-7.067, 5.868, 14.042], [-9.2, 5.406, 14.422], [2.974, 5.411, 14.509], [-3.09, 5.377, 14.422], [-5.694, 7.574, 16.613], [-1.767, 9.516, 16.48], [-9.147, 10.319, 16.332], [-5.153, 11.917, 16.921], [-12.229, 12.826, 16.639], [-8.623, 14.61, 16.479], [-16.287, 11.188, 16.816], [-6.745, 9.808, 18.368], [-2.592, 11.697, 18.483], [-9.833, 12.549, 18.449], [-10.446, 8.233, 18.293], [-13.428, 15.161, 18.3], [-13.68, 10.756, 18.269], [-3.178, 7.448, 18.327], [-3.988, 9.517, 20.99], [-4.427, 5.079, 20.99], [-7.384, 12.179, 20.99], [-7.824, 7.742, 20.99], [-10.781, 14.841, 20.99], [-11.22, 10.404, 20.99], [-14.616, 13.066, 20.99], [-5.413, 7.446, 22.602], [-1.577, 9.221, 22.602], [-8.809, 10.108, 22.602], [-4.974, 11.883, 22.602], [-12.206, 12.771, 22.602], [-8.37, 14.546, 22.602], [-16.041, 10.996, 22.602], [-6.399, 9.812, 25.001], [-2.563, 11.587, 25.001], [-9.795, 12.475, 25.001], [-10.234, 8.038, 25.001], [-13.192, 15.137, 25.001], [-13.631, 10.7, 25.001], [-3.002, 7.15, 25.001], [-3.988, 9.517, 26.614], [-4.427, 5.079, 26.614], [-7.384, 12.179, 26.614], [-7.824, 7.742, 26.614], [-10.781, 14.841, 26.614], [-11.22, 10.404, 26.614], [-14.616, 13.066, 26.614]]}, "work_of_adhesion_is_capped": "The calculated work to part is larger than the metal's own work of cohesion, so the work of adhesion is the latter. The work to part is the interface's, and a margin of under about 0.1 J/m² doesn't settle which would break first.", "run_times": ["search of a film's placings with PET-MAD (138 atoms): 92 s on 16 vCPUs (AMD EPYC).", "r²SCAN+rVV10 relaxation of a slab, 5 runs (42 to 138 atoms): 88 to 502 s each on 16 vCPUs (AMD EPYC, Intel Xeon)."]}